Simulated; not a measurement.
{"formula": "Fe2P2O7", "space_group": "C2/m", "property": "magnetic ordering temperature, exchange couplings and magnons", "method": {"name": "r²SCAN+U (U = 2.5 eV on Fe) fit to collinear orders' energies, with a classical Monte Carlo", "program": "The DFT code and UppASD 6.0.2", "known_error": "On oxides and fluorides with a U it was mostly too low, and came within a quarter of the measured ordering temperature for 7 of 9 in our first test but only 1 of 11 in a second, where it gave 0.1 to 2 times the measured one, and it was far too high for a ferromagnetic iodide."}, "notes": ["These values belong to the calculated collinear order, which may well not be the real one, and another order would have others.", "The couplings are from the energies of collinear orders, with the relaxed crystal held. 16 runs were made, in cells of up to 22 atoms. The k-meshes have 24 to 45 points.", "The model leaves out anisotropy, which can hold a collinear order against a small gain.", "The Curie–Weiss temperature is much rougher than an ordering temperature, and can have the wrong sign where couplings compete.", "A coupling's neighbours are the number of such pairs that an atom of its first site has, on average.", "With the same couplings, quantum spins S would have mean-field and Curie–Weiss temperatures (S + 1)/S times as large as these classical ones.", "With a U the couplings and magnons may still be too strong. Classical spins order too low, which can hide that in the temperature.", "The remaining notes are on the crystal's structure and ground state.", "In our tests on oxides, the gap in r²SCAN with a U missed measured ones by 0.5 eV on average, and was about as often too wide as too narrow.", "r²SCAN+U can choose the wrong magnetic order, or give one to a crystal that really has none."], "caution": "Some of these results are doubtful; see the notes after them.", "structure": {"cell": {"a": 8.571, "b": 7.539, "c": 7.37, "beta": 123.47}, "sites": [["Fe", "4g", 0, 0.2135, 0], ["P", "4i", 0.1592, 0, 0.7491], ["O", "2c", 0, 0, 0.5], ["O", "4i", 0.0601, 0, 0.8708], ["O", "8j", 0.2314, 0.3309, 0.2082]], "relaxed_in": "r²SCAN+U (U = 2.5 eV on Fe)", "starting_structure": "a calculated one from the Alexandria database"}, "values": {"neel_temperature_K": null, "mean_field_temperature_K": null, "curie_weiss_temperature_K": -8.9, "model_keeps_the_order": false, "magnon_bandwidth_meV": null, "mean_spins_with_what_they_induce_μB": {"Fe": 4.0}, "chief_couplings": [{"pair": "Fe–Fe", "distance_Å": 3.22, "neighbours": 1, "spins": "parallel", "J_meV": 3.23}, {"pair": "Fe–Fe", "distance_Å": 4.32, "neighbours": 1, "spins": "opposed", "J_meV": -3.16}, {"pair": "Fe–Fe", "distance_Å": 5.71, "neighbours": 4, "spins": "half opposed", "J_meV": -0.6}]}, "ground_state": {"method": "r²SCAN+U", "program": "dft", "energy_above_hull_meV_per_atom": 84, "magnetic_order": "antiferromagnetic"}, "notes_on_the_results": {"notes": ["They are fitted to E = −Σ J e·e over pairs of unit vectors, so a positive J favours parallel spins. There are 7 couplings, out to 7.4 Å, which take in those of longer bonds. Of the couplings, 4 are too small to tell from none, and taken as none. The fit misses the energies by 0.11 meV per spin, where those energies span 6.5 meV per spin. So large a misfit could hide weak couplings that matter, so the results are rough.", "All of one atom's couplings add up to: Fe +6.39 meV. In such a sum each counts as positive where it favours this order. In the model, parallel spins lie 4.4 meV per spin above this order, with the structure held.", "Cooled in UppASD, the model ends in a spiral or canted state, 0.21 meV per spin below this order. That gain is 6.3% of the cooled state's energy. In that state the Fe–Fe pairs at 5.71 Å that are parallel in this order have a mean cosine of −0.31, and the Fe–Fe pairs at 5.71 Å that are opposed in this order have a mean cosine of −0.37.", "In a classical Monte Carlo (UppASD) the cooled state orders at 5.1 K, against 26 K in mean field. Since that state isn't the collinear order that was calculated, neither of its temperatures is given as a value. In one direction its order has next to no stiffness, since its layers or chains are hardly coupled or since couplings cancel, and a lone layer or chain of such spins never quite orders. So the Monte Carlo's figure is only an estimate: the temperature at which the order spreads across the finite sample that was simulated, or across one of its layers. Whether and where the real crystal orders would depend on its anisotropy and on quantum fluctuations, which are left out.", "The remaining notes are on the crystal's structure and ground state.", "The crystal lies 84 meV per atom above another structure of this formula, a measured one (COD 4000291) in space group P2_1/c."]}, "run_times": {"this_property": ["r²SCAN+U single point, 11 runs (22 atoms, spin-polarised): from 11 s (30 k-points) to 26 s (24 k-points) on 16 vCPUs (Intel Xeon), summing to 3.1 min.", "r²SCAN+U single point, 5 runs (spin-polarised): from 28 s (11 atoms, 45 k-points) to 59 s (22 atoms, 3×3×3 k-mesh) on 4 vCPUs (Intel Xeon), summing to 3.8 min.", "UppASD, classical Heisenberg Monte Carlo temperature scan with the model's ground state (4 spins and 12 couplings per cell, supercells of some thousands of spins): 66 s on 16 vCPUs (AMD EPYC).", "Together these used 82 vCPU-minutes."]}}